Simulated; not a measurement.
{"formula": "Ga4Sb3As", "space_group": "I-42m", "property": "large polarons", "method": {"name": "r²SCAN+rVV10, by Fröhlich's model and Feynman's solution of it, from the band masses, the Born charges and the vibrations at Γ, with the response to a field in r²SCAN", "program": "dft", "known_error": "In our tests on six simple semiconductors and halides, the electrons' coupling lay within 20% of the value that follows from measurements in five (listed by Devreese, arXiv:cond-mat/0004497) and was half of it in CuCl (whose measured phonon we took from memory), and holes, edges of d or f bands and compounds of Pb, Bi or Po weren't tested."}, "notes": ["Spin–orbit coupling is left out. Where the edge is made of the p, d or f levels of Sb or As, it can change a mass severalfold, and the other values change with the mass.", "Masses are in electron masses, at the polar phonons' energy from each band edge, and α is the Fröhlich coupling. The model leaves out short-range forces, which can trap a carrier whatever its α.", "Here k is in the reciprocal vectors of the cell that is given.", "The remaining notes are on the crystal's structure and ground state.", "Without spin–orbit coupling, a narrow gap in r²SCAN+rVV10 of a compound of Sb, Te, Hg or Tl can be too wide as well as too narrow.", "With spin–orbit coupling a gap in r²SCAN+rVV10 is usually too narrow, so it needn't be nearer the real one than the gap without."], "caution": "Some of these results are doubtful; see the notes after them.", "values": {"electron_frohlich_coupling": 0.023, "electron_polaron_binding_meV": 0.7, "electron_polaron_mass_m_e": 0.033, "hole_frohlich_coupling": 0.07, "hole_polaron_binding_meV": 2.1, "hole_polaron_mass_m_e": 0.33, "mean_longitudinal_polar_phonon_meV": 30}, "structure": {"cell": {"a": 5.991, "c": 11.97}, "sites": [["Ga", "8i", 0.2371, 0.2371, 0.3794], ["Sb", "2a", 0, 0, 0], ["Sb", "4d", 0, 0.5, 0.25], ["As", "2b", 0, 0, 0.5]], "relaxed_in": "r²SCAN+rVV10", "starting_structure": "a calculated one from the Open Quantum Materials Database"}, "ground_state": {"method": "r²SCAN+rVV10", "program": "dft", "energy_above_hull_meV_per_atom": 15, "magnetic_order": "none"}, "notes_on_the_results": {"notes": ["ε∞ is 14.54 and ε₀ is 15.9, and 1/ε∞ − 1/ε₀, as a mean over directions, is 0.00598. The longitudinal polar modes that screen most lie at about 30 meV.", "Electrons, at Γ: the conductivity mass is 0.033, and α uses ⟨√m⟩² = 0.033. Summed over the polar modes, α is 0.02, and with a mean phonon of 30 meV the length √(ħ/2mω) is 61.7 Å. The polaron is bound by 0.70 meV, and its mass is 0.033. Another valley at the zone-boundary point k = (0.5, 0.5, 0), 0.06 eV further from the gap, is left out.", "Holes, at Γ: the conductivity mass is 0.33, and α uses ⟨√m⟩² = 0.30, over 3 bands. Summed over the polar modes, α is 0.07, and with a mean phonon of 30 meV the length √(ħ/2mω) is 20.5 Å. The polaron is bound by 2.1 meV, and its mass is 0.33. By direction and band, the masses run from about 0.030 to 1.7 or more, so one mass stands for them only roughly.", "With so narrow a calculated gap, ε∞ and a light band's mass can be far off, and the polarons' values with them."]}, "run_times": {"this_property": ["r²SCAN+rVV10 finite-difference Γ-point phonons with their ground state (8 atoms, 200 k-points): 71 s on 16 vCPUs (Intel Xeon).", "r²SCAN DFPT permittivity and Born charges with their ground state (8 atoms, 200 k-points, further k-points of its own for the field's response): 71 s on 16 vCPUs (AMD EPYC).", "r²SCAN+rVV10 single point with band energies, 4 runs (8 atoms, 147 k-points): from 10 s to 40 s (both of those: bands at 4 k-points) on 4 vCPUs, summing to 78 s.", "Together these used 43 vCPU-minutes."]}}